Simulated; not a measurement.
{"formula": "Ag3UI2F6", "space_group": "C2/m", "property": "magnetic ground state among collinear orders", "method": {"name": "r²SCAN+U (U = 1 eV on uranium)", "program": "dft", "known_error": "On oxides and halides of Ce and uranium we have tested it on only two measured magnets, which are too few to give its error."}, "notes": ["The moments are spins alone, and a site's is that within a sphere whose radius is about 0.4 of its atom's shortest bond.", "The values with spin–orbit coupling rest on a further run, with no atom moved and the spins started along c. All the others leave it out. A small change in an actinide's spin doesn't show that the coupling matters little.", "The moments on uranium are the spins alone, without the orbital moment, which opposes the spin and is usually as large or larger. The real moments on uranium, and their order, may be quite different, or they may vanish.", "In our tests on UO₂, CeO₂ and CeF₃, the gap in r²SCAN+U was about 1 to 3 eV too narrow (against the measured gaps in Chen and Kaltsoyannis, J. Phys. Chem. C 126, 11426, 2022; Lukens et al., Chemical Science, 2023; and Itoh et al., Journal of Luminescence, 2009).", "With spin–orbit coupling a gap in r²SCAN+U is usually too narrow, so it needn't be nearer the real one than the gap without."], "caution": "Some of these results are doubtful; see the notes after them.", "structure": {"cell": {"a": 14.505, "b": 7.471, "c": 4.937, "beta": 92.26}, "sites": [["Ag", "2a", 0, 0, 0], ["Ag", "4f", 0.25, 0.25, 0.5], ["U", "2d", 0, 0.5, 0.5], ["I", "4i", 0.1859, 0, 0.1445], ["F", "4i", 0.3782, 0, 0.7094], ["F", "8j", 0.0566, 0.2988, 0.7469]], "relaxed_in": "r²SCAN+U (U = 1 eV on uranium)", "starting_structure": "a calculated one from the Alexandria database"}, "values": {"magnetic_order": "ferromagnetic", "kind_of_order_is_decided_in_this_method": false, "net_moment_μB_per_formula_unit": 1.0, "magnetisation_T": 0.044, "site_moments_μB": {"U": 0.88}, "with_spin_orbit": {"sizes_of_spin_moments_μB": {"U": 0.82}, "net_spin_moment_μB_per_formula_unit": 0.94}, "without_it_on_the_same_k_points": {"sizes_of_spin_moments_μB": {"U": 0.88}, "net_spin_moment_μB_per_formula_unit": 1.0}, "list_of_orders": [{"order": "spins opposed in all of the U–U pairs at 4.94 Å, none at 7.47 Å and all at 8.16 Å", "energy_meV_per_magnetic_atom": -0.1}, {"order": "spins opposed in all of the U–U pairs at 4.94 Å, none at 7.47 Å and none at 8.16 Å", "energy_meV_per_magnetic_atom": 0.0}, {"order": "spins opposed in all of the U–U pairs at 4.94 Å, all at 7.47 Å and half at 8.16 Å", "energy_meV_per_magnetic_atom": 0.0}, {"order": "spins opposed in none of the U–U pairs at 4.94 Å, all at 7.47 Å and half at 8.16 Å", "energy_meV_per_magnetic_atom": 0.0}, {"order": "parallel spins", "energy_meV_per_magnetic_atom": 0}]}, "ground_state": {"method": "r²SCAN+U", "program": "dft", "energy_above_hull_meV_per_atom": 16}, "notes_on_the_results": {"notes": ["By their coarse meshes of k-points, the list's energies can be several meV off.", "The lowest orders that were compared lie within 1 meV per magnetic atom of each other, so in this method the crystal would order only below about 10 K, if at all, unless other pairs of spins couple more strongly.", "The magnetic order is undecided, since the lowest states are too close to rank with confidence. One of them has opposed spins and no net moment, and the values are for another.", "This is the lowest state found from 11 collinear starts. The list's distances and energies, per U, are from rougher runs with fewer k-points, on the structure relaxed from parallel spins. With the full k-points, and relaxed only where that promised a gain, the best other state lies within 0.1 meV per U of it. The list leaves out further states, from 0.0 up.", "The electrons with a U may settle in several states, and this is the lowest that a search found in this cell."]}}